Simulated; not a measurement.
{"formula": "Ba6Mg23", "space_group": "Fm-3m", "property": "a calculation that gave no result", "of": {"calculation": "the Boltzmann equation for a metal", "settings": {"spin-orbit": false, "functional": "r2SCAN"}}, "method": {"name": "An attempt at harmonic phonons and their coupling to the electrons by linear response in r²SCAN, without spin–orbit coupling, and then at the Boltzmann equation", "program": "dft"}, "caution": "The crystal's structure or ground state is in some doubt; see the notes after the results.", "structure": {"cell": {"a": 15.213}, "sites": [["Ba", "24e", 0.2888, 0, 0], ["Mg", "4a", 0, 0, 0], ["Mg", "24d", 0, 0.25, 0.25], ["Mg", "32f", 0.1234, 0.1234, 0.1234], ["Mg", "32f", 0.3223, 0.3223, 0.3223]], "relaxed_in": "r²SCAN", "starting_structure": "a calculated one from the Materials Project"}, "ground_state": {"method": "r²SCAN", "program": "dft", "energy_above_hull_meV_per_atom": 0, "magnetic_order": "ferromagnetic", "kind_of_order_is_decided_in_this_method": false}, "notes_on_the_results": {"notes": ["It was stopped before it finished.", "The remaining notes are on the crystal's structure and ground state.", "The magnetic order is undecided, since a rougher run with opposed spins, which are slight within the atomic spheres, ended near or below parallel spins and wasn't followed up. DFT often gives a metal weak moments that the real one lacks, so this one's may not be real."]}, "run_times": {"this_calculation": ["r²SCAN single point (29 atoms, 16 k-points): 12 s on 4 vCPUs (AMD EPYC).", "r²SCAN single point (29 atoms, 5×5×5 k-mesh): 12 s on 16 vCPUs (AMD EPYC).", "r²SCAN relaxation (29 atoms, 4×4×4 k-mesh, 4 steps): 17 s on 16 vCPUs (AMD EPYC).", "r²SCAN DFPT electron–phonon coupling with its ground state, Boltzmann resistivity and Eliashberg equations, unfinished (29 atoms, 32 k-points, 4-point q-mesh): 20 h on 60 vCPUs (Intel Xeon).", "Together these used 1200 vCPU-hours."]}}